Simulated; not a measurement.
{"formula": "C28H18Eu2N4O16S2", "space_group": "P-1", "property": "Mössbauer parameters", "of": {"nucleus": "151Eu"}, "method": {"name": "r²SCAN+rVV10", "program": "dft", "known_error": "In our tests its isomer shifts missed 26 measured ones by 1.3 mm/s on average, of a range of 14."}, "notes": ["The parameters are for atoms at rest. Velocities are for the γ ray of 21.54 keV. The coupling is eQVzz, for the ground level's tabulated quadrupole moment Q of +903 mb (Stone, IAEA, INDC(NDS)-0833, 2021).", "The isomer shift is against EuF₃, from the density at the nucleus by a straight line that is fitted to the measured shifts of 26 sites. It spreads the shifts of Eu(II) about half as widely again as they are measured. For Eu(III) it has held only in oxides and a fluoride. Beside Cl and Br, r²SCAN left that ion partly divalent, and its shift 4 mm/s too low. We haven't compared this nucleus's calculated couplings with measured ones.", "Spin–orbit coupling is left out, which can move the gradients at and beside Eu. In our tests it moved some heavy elements' by next to nothing, and Bi's in Bi₂Se₃ by over half.", "The gradients are those of the magnetic state, whose order, uneven filling of the orbitals or slight distortion can give a site a gradient or an asymmetry that the structure's symmetry forbids.", "In a metal, Eu that is really trivalent or of intermediate valence can come out too nearly divalent, with a shift that is several mm/s too low.", "The remaining notes are on the crystal's structure and ground state.", "r²SCAN can make the volume of a compound of divalent Eu 5% too small. It also binds trivalent Eu too weakly, by about 0.6 eV for each Eu atom beyond its usual error, in our test against measurement."], "caution": "The crystal's structure or ground state is in some doubt; see the notes after the results.", "structure": {"cell": {"a": 7.493, "b": 9.514, "c": 10.107, "alpha": 100.18, "beta": 98.62, "gamma": 93.82}, "sites": [["N", "2i", 0.076, 0.2547, 0.327], ["N", "2i", 0.2015, 0.6807, 0.727], ["H", "2i", 0.0305, 0.7965, 0.014], ["H", "2i", 0.1514, 0.9006, 0.7407], ["H", "2i", 0.2603, 0.3802, 0.6923], ["H", "2i", 0.3406, 0.6949, 0.7484], ["H", "2i", 0.312, 0.6882, 0.0824], ["H", "2i", 0.3668, 0.476, 0.4155], ["H", "2i", 0.373, 0.0822, 0.6971], ["H", "2i", 0.469, 0.4753, 0.1196], ["H", "2i", 0.4901, 0.0938, 0.8417], ["Eu", "2i", 0.3118, 0.0861, 0.381], ["C", "2i", 0.0231, 0.6911, 0.368], ["C", "2i", 0.0266, 0.159, 0.6336], ["C", "2i", 0.0435, 0.3092, 0.0059], ["C", "2i", 0.0489, 0.5695, 0.0146], ["C", "2i", 0.0903, 0.5554, 0.6871], ["C", "2i", 0.0969, 0.7895, 0.7164], ["C", "2i", 0.0851, 0.4028, 0.3452], ["C", "2i", 0.1243, 0.4126, 0.6735], ["C", "2i", 0.2021, 0.6504, 0.398], ["C", "2i", 0.2263, 0.328, 0.0543], ["C", "2i", 0.2315, 0.5058, 0.388], ["C", "2i", 0.2376, 0.583, 0.0611], ["C", "2i", 0.3249, 0.4644, 0.0807], ["C", "2i", 0.3669, 0.7518, 0.453], ["O", "2i", 0.0613, 0.9196, 0.3055], ["O", "2i", 0.1659, 0.1222, 0.5847], ["O", "2i", 0.2221, 0.062, 0.0978], ["O", "2i", 0.3564, 0.8853, 0.4967], ["O", "2i", 0.4385, 0.2436, 0.2416], ["O", "2i", 0.4823, 0.1645, 0.0092], ["O", "2i", 0.4919, 0.0675, 0.7438], ["O", "2i", 0.4797, 0.2959, 0.5352], ["S", "2i", 0.3474, 0.1856, 0.0983]], "relaxed_in": "r²SCAN+rVV10", "starting_structure": "a measured one from the Crystallography Open Database"}, "values": {"sites": {"Eu": {"isomer_shift_mm_per_s": -0.4, "quadrupole_coupling_mm_per_s": null}}}, "ground_state": {"method": "r²SCAN+rVV10", "program": "dft", "energy_above_hull_meV_per_atom": 177, "magnetic_order": "ferromagnetic", "kind_of_order_is_decided_in_this_method": false}, "notes_on_the_results": {"notes": ["At Eu the calculation gives a quadrupole coupling eQVzz of +14.79 mm/s, from Vzz = +11.8 at 64° to its shortest bond (to O) and η = 0.08, with Vzz in 10²¹ V/m².", "No quadrupole coupling is given as a value, since the f shell isn't half full, and this calculation can't be relied on for which of its orbitals are filled.", "No hyperfine field is given, since in our tests at Eu and Gd its contact part was 3 to 8 times the whole measured field.", "The remaining notes are on the crystal's structure and ground state.", "Its Eu has a moment of about 6 μB, which marks it as trivalent, or nearly so. The real trivalent ion has no moment in its ground state, since its orbital moment, which is left out here, cancels its spin. r²SCAN+rVV10 also puts its one empty majority-spin 4f level at or just above the Fermi level, which closes any real gap or makes it far too narrow.", "The magnetic order is undecided, since the lowest states are too close to rank with confidence.", "The ground state's Fermi level lies about 0.2 eV below a gap of about 2.9 eV, with 2 holes between them for every 70 atoms. A functional without exact exchange, or a high symmetry, can spread out a carrier that the real crystal traps. r²SCAN puts europium's filled 4f states too high, which often closes a gap, and then makes its magnetic order unreliable. In that functional the crystal's electrons nearly fill whole bands, so the real one may well be a semiconductor.", "r²SCAN+rVV10 can choose the wrong magnetic order in a metal."]}, "run_times": {"this_property": ["r²SCAN+rVV10 single point with electric field gradients, 2 runs (70 atoms, spin-polarised): 5.8 min (84 k-points) and 10 min (160 k-points) on 16 vCPUs (AMD EPYC)."]}}